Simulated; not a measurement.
{"formula": "BaSnO3", "space_group": "Pm-3m", "property": "the electronic and static permittivities, Born charges and optical vibrations at Γ", "method": {"name": "the dielectric response, starting from the crystal as relaxed in PBEsol", "program": "our DFT code", "run_in": "PBEsol", "as_run": ["Our DFT code calculated the response to a field and the vibrations at Γ by perturbation theory in PBEsol, for the relaxed crystal. The k-mesh may be coarse for the vibrations. It wasn't refined further, since a small error in their forces would change the static permittivity by under 4%."], "by_quantity": ["birefringence: PBEsol, of the electrons alone, at long wavelengths; in size", "refractive index: PBEsol, of the electrons alone, at long wavelengths"], "in_general": "Perturbation theory gives the electronic permittivity and, except in most magnets, the Born charges. Where it can't take the ground state's functional, another stands in. Harmonic vibrations give the ions' part. Against measurements, r²SCAN's electronic permittivity was typically 5% off (HSE06's 2%), at worst 31% high or 66% low, and the top frequency 3%. Across 120 crystals, r²SCAN's static permittivity was typically 4% off below 20, and 21% above. Our DFT code gives the electrons' response and force constants. A repeat uses VASP. Our own scripts take slopes where runs give only forces or Berry phases, impose symmetry and sum rules, find the modes, and apply Gonze and Lee's formulas.", "caveats": ["In our tests r²SCAN's ε∞ was 7% above measurement in GaAs, but 29% in Cu₂O, whose band edge has d states."]}, "caution": "Some of these results are doubtful; see the notes after them.", "structure": {"cell": {"a": 4.122}, "sites": [["Ba", "1a", 0, 0, 0], ["Sn", "1b", 0.5, 0.5, 0.5], ["O", "3c", 0, 0.5, 0.5]], "relaxed_in": "PBEsol", "starting_structure": "a measured one from the Crystallography Open Database"}, "values": {"electronic_permittivity": 4.96, "static_permittivity": 22.5, "refractive_index": 2.227, "birefringence": 0, "lowest_optical_vibration_at_Γ_in_cm⁻¹": 121, "highest_vibration_at_Γ_without_the_longitudinal_shift_in_cm⁻¹": 611, "highest_vibration_at_Γ_with_the_longitudinal_shift_in_cm⁻¹": 702}, "notes_on_the_results": {"notes": ["Our DFT code calculated the response to a field and the vibrations at Γ by perturbation theory in PBEsol, for the relaxed crystal. The k-mesh may be coarse for the vibrations. It wasn't refined further, since a small error in their forces would change the static permittivity by under 4%.", "Electronic permittivity ε∞, with the ions held: 4.96. Well below the gap and above the vibrations, the mean gives a refractive index of 2.227. In PBEsol, whose gaps are usually too narrow, the least direct gap is only 1.34 eV, so the index and the figures that follow from it may be too large. In our tests r²SCAN's ε∞ was 7% above measurement in GaAs, but 29% in Cu₂O, whose band edge has d states.", "Born charges in e, as means over directions: Ba +2.78, Sn +4.44, O −2.41 (principal values −3.46, −1.88 and −1.88).", "Static permittivity, with the ions free and the cell held: 22.5. Of the 17.5 that the ions add to the mean, 8.90 comes from the vibration at 221 cm⁻¹ (kinetic energy 71% O and 28% Sn) and 7.41 from that at 121 cm⁻¹ (54% Ba, 27% Sn and 19% O). The polar vibrations' mean frequency, weighted by what each adds and taken over inverse squares, is 159 cm⁻¹.", "Optical vibrations at Γ, without the longitudinal shift, in cm⁻¹: 121* (×3), 199 (×3), 221* (×3), 611* (×3). Those marked * are infrared-active. The lowest one's kinetic energy is 54% Ba, 27% Sn and 19% O, and the highest one's 94% O. With the field that a long polar wave brings, the highest frequency in any direction is 702 cm⁻¹."], "on_the_method": {"caveats": ["In PBEsol, whose gaps are usually too narrow, the least direct gap is only 1.34 eV, so the index and the figures that follow from it may be too large."]}}, "run_times": {"this_calculation": ["Our DFT code, PBEsol DFPT Γ-point phonons, permittivity and Born charges with their ground state (5 atoms, 500 k-points, 600-point k-mesh for the field's response in a reduced basis): 1.7 min on 4 vCPUs (Intel Xeon)."]}}